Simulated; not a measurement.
{"formula": "POF", "space_group": "Pna2_1", "property": "spontaneous polarisation and its reversal", "method": {"name": "r²SCAN+rVV10, by the Berry phase along a path from a relaxed non-polar structure, at 0 K", "program": "The DFT code, with our own scripts for that structure, the path, the branch and the barrier", "known_error": "In our tests on 22 ferroelectric phases, the polarisation at 0 K was typically 28% from the one measured at finite temperature and usually too high, by half or more in all five with barriers under 5 meV per atom. At worst it was 6.6 times the measured one in SrBi₂Ta₂O₉ and 3.5 times in Sn₂P₂S₆, or 1.9 and 2.3 times other published values, which we took up only after seeing those misses. No measurement tests the barrier or the field."}, "notes": ["The polarisation by this route is the change from the reference, a non-polar structure halfway to the reversed crystal, on the one branch that the Berry phase follows over 10 points of a path from there to the crystal, which are interpolated and not relaxed. It is the charge that this route carries, and one that moves other atoms, or turns whole molecules, can give another size or the opposite sign.", "The reference was relaxed with its symmetry held, and is given with its own axes, origin and order of sites.", "Of four far references that were found, DFT was given only the two that a learned potential, PET-OMat, chose after relaxing each itself. No value here is the potential's.", "References were sought only in the crystal's primitive cell. An antipolar order that needs a larger cell wasn't tried, and could lie far lower, even below the crystal.", "The remaining notes are on the crystal's structure and ground state.", "The gap in r²SCAN+rVV10 is typically 20 to 30% too narrow, by our tests."], "caution": "Some of these results are doubtful; see the notes after them.", "structure": {"cell": {"a": 4.985, "b": 8.974, "c": 4.238}, "sites": [["P", "4a", 0.2049, 0.0238, 0], ["O", "4a", 0.0604, 0.9326, 0.2807], ["F", "4a", 0.222, 0.1824, 0.1634]], "relaxed_in": "r²SCAN+rVV10", "starting_structure": "a calculated one from the Alexandria database"}, "values": {"spontaneous_polarisation_μC_per_cm2": null, "switching_barrier_upper_bound_meV_per_atom": 257, "polar_well_depth_upper_bound_meV_per_atom": 16.6, "ideal_switching_field_upper_bound_MV_per_cm": null, "polarisation_by_this_route_μC_per_cm2": 0.4, "its_components_along_the_axes_μC_per_cm2": {"c": -0.3}, "quanta_between_branches_μC_per_cm2": {"c": 35.8}, "shifts_along_the_polarisation_Å": {"P": 0.69, "O": 0.56, "F": 0.0}, "reference_band_gap_eV": 2.78, "reference_energy_above_the_crystal_meV_per_atom": 16.6, "reference_structure": {"space_group": "Pnma", "cell": {"a": 4.745, "b": 4.936, "c": 7.062}, "sites": [["P", "4c", 0.1864, 0.25, 0.0739], ["O", "4a", 0, 0, 0], ["F", "4c", 0.4108, 0.25, 0.9032]]}}, "ground_state": {"method": "r²SCAN+rVV10", "program": "dft", "energy_above_hull_meV_per_atom": 136, "magnetic_order": "none"}, "notes_on_the_results": {"notes": ["The polarisation is given as this route's and not as the crystal's, since the route carries so little charge for its barrier that a field is unlikely to drive it.", "The shifts of the crystal's sites run from the reference to the crystal, and are measured from the mean of the F atoms. The largest shift in any direction is 1.21 Å, of F.", "The path has a hump, 33% of the way from the crystal to the reference. It may be far smaller or absent on a better path, and another route could be easier. Without the hump, the barrier would be the reference's own height.", "No switching field is given, since the polarisation is under 1 μC/cm².", "The path has a gap at every point that was calculated.", "Another reference, in space group Pnna, lies 325 meV per atom above the crystal. Its unrelaxed path's barrier is 325 meV per atom. By that route the polarisation would be 35.5 μC/cm² along +c, since other atoms end in other places, and so more or less charge is carried across the crystal.", "The search went on to far references, which take a large shear, or a shift of over 1.2 Å for some atom or 0.56 Å as a root mean square. Their paths' values are printed only for comparison, since a real crystal may well not switch by so long a route.", "A far one, in space group Pnma, lies 222 meV per atom above the crystal. Its unrelaxed path's barrier is 1083 meV per atom, and it carries 143 μC/cm².", "A far one, in space group C222_1, lies 312 meV per atom above the crystal. It gives no polarisation, since on the way to it the gap closes, or falls under 0.15 eV, in r²SCAN+rVV10 (whose gaps are usually too narrow).", "The remaining notes are on the crystal's structure and ground state.", "The crystal's relaxation moved far from the starting structure."]}, "run_times": {"this_property": ["r²SCAN+rVV10 relaxation, 8 runs (12 atoms): from 6 s (72 k-points, 2 steps) to 32 s (48 k-points, 18 steps) on 4 vCPUs, summing to 2.3 min.", "r²SCAN+rVV10 relaxation, 2 runs (12 atoms, 2 steps): 5 s (240 k-points) and 6 s (224 k-points) on 16 vCPUs (AMD EPYC).", "r²SCAN+rVV10 single point, 2 runs (12 atoms): 11 s (216 k-points) and 12 s (280 k-points) on 4 vCPUs (AMD EPYC).", "r²SCAN+rVV10 single point with band energies, 4 runs (12 atoms): from 5 s (72 k-points, bands at 66 k-points) to 6 s (54 k-points, bands at 85 k-points) on 16 vCPUs, summing to 22 s.", "r²SCAN+rVV10 single point with band energies, 7 runs (12 atoms): from 5 s (60 k-points, bands at 17 k-points) to 10 s (54 k-points, bands at 22 k-points) on 4 vCPUs, summing to 52 s.", "r²SCAN+rVV10 single point with Berry-phase polarisation, 35 runs (12 atoms): from 8 s (126 k-points) to 24 s (280 k-points) on 4 vCPUs, summing to 8.2 min.", "The learned potential PET-OMat, screening of polarisation-switching paths (12 atoms, 4 paths): 27 s on 4 vCPUs (AMD EPYC).", "r²SCAN+rVV10 single point with Berry-phase polarisation, stopped by an error, 2 runs (12 atoms, 150 k-points): 12 to 17 s each on 16 vCPUs (AMD EPYC).", "Together these used 65 vCPU-minutes."]}}